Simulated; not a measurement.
{"material": "amorphous SiO₂/largely crystalline HfO₂ with an oxide layer of 50% Sr and 50% Ti", "family": "dipole layers between amorphous silica and largely crystalline hafnia", "design": {"dopant": "Sr", "codopant": "Ti", "share": 50}, "added_cations_1e14_per_cm2": {"Sr": 3.63, "Ti": 3.63}, "method": "Learned potentials made this structure. NEP89 quenched the two films, and PET-MAD relaxed them, and then, with every mass set to 25 u, melted the middle of the stack at 5000 K, held it at 3200 K for 4.5 ps, cooled it to 1400 K in 9 ps and then to 100 K, and relaxed it. r²SCAN at 500 eV (PAW, Γ point, dipole correction) then relaxed it for up to 12 steps, towards 0.12 eV/Å. Atoms tagged 0 stayed where the potentials put them, and those tagged 2 moved as one body. The undoped stacks' and crystalline oxides' values were calculated beforehand in the DFT code, with the same PAW files. A threshold shift is the vacuum step of a blank, which is the same stack with a layer of HfO₂, less this stack's.", "check_against_measurements": "This method missed its check: for six elements, differences between mean shifts were 0.32 V off, where 0.25 was allowed and predicting no change gives 0.44. That supports a large change's direction, and not its size. The other quantities are unchecked. Measured with Sr alone, in other stacks: the most negative of five caps of unknown dose (Kirsch et al., Applied Physics Letters, 2008), whose shifts were 0.25 to 0.6 V in size (Sivasubramani et al., VLSI Symposium 2007). Measured with Ti alone, in other stacks: about +0.25 V for 1 nm of its oxide (Maeng et al., Applied Physics Letters 96, 082905, 2010).", "limits": "There is no silicon channel, gate metal or fixed charge, and the layer was put at the interface by hand. The potentials have no explicit long-range electrostatics. PET-MAD's energies favour large dipoles more than r²SCAN's do, so it probably exaggerates differences between layers. The slab's free faces can set its gap. The melt's height is fixed by an assumed volume for each oxide, which the added thickness mostly repeats.", "note": "This is one small glass. Its step scatters from glass to glass by 0.6 to 1.2 V, depending on the layer, so only the mean of many is a prediction. A state's shares are as the DFT code divides it among the atoms, and another division would give other shares.", "zero_of_the_shifts": "The blank only adds HfO₂ to HfO₂, which should shift nothing, yet its vacuum step lies 0.26 ± 0.05 V from that of the stack with no layer, for an unknown cause. So the zero of these shifts is unsure by about that much, and those from the blank were mostly more negative than the measured ones.", "threshold_shift_of_all_cells_V": {"mean": -0.597, "standard_error": 0.075, "cells": 128, "mean_from_the_stack_with_no_layer": -0.332}, "r2SCAN": {"vacuum_step_hafnia_less_silica_eV": 0.277, "slab_gap_eV": 3.511, "highest_filled_state_shares": {"Si": 0.0, "O": 0.94, "Hf": 0.05, "Sr": 0.0, "Ti": 0.0}, "lowest_empty_state_shares": {"Si": 0.0, "O": 0.19, "Hf": 0.02, "Sr": 0.01, "Ti": 0.79}, "threshold_shift_V": -2.252, "largest_force_left_eV_per_angstrom": 0.427, "dopants": {"Sr": {"effective_coordination_number": 4.94, "oxygen_bond_angstrom": 2.509, "share_of_its_oxygens_on_Si": 0.6, "share_of_its_oxygens_on_Hf": 0.3}, "Ti": {"effective_coordination_number": 4.47, "oxygen_bond_angstrom": 1.862, "share_of_its_oxygens_on_Si": 0.59, "share_of_its_oxygens_on_Hf": 0.29}}, "Si_O_Si_bridges": 39, "oxygens_on_one_Si": 19, "O_O_bonds": 0}, "structure_from_the_learned_potentials": {"cell_angstrom": [10.5, 10.5, 29.0], "elements": "Si Si O O O Si O Si Si O O Si O O Si O O O O O O Si O O Si Si Si Si O O O Si O O O O Si O Si O O O O O Si O O O Si O O Si O Si O O Si O O O Si O Si O O O O O Si O Si O O O O Hf O Hf O Hf O O Hf O Hf Hf O O Hf O O O Hf O Hf O Hf O O O Hf O Hf O Hf Hf O Hf O O O O O O O O O O O O Hf O O O O Hf Hf O O Hf O O O Hf Hf Hf O Hf O O Hf O O O O Sr O Ti Ti Ti O O Ti O O Sr O Sr O O Sr O O O", "tags": "01101100010001111011011010111101100111011111110010010011101000001100010021211111222212222112121221111122111221211121212122121212122221222111221111111111111111111111", "positions_angstrom": [[5.265, 9.789, 6.2], [7.654, 5.669, 9.212], [3.567, 3.473, 14.773], [4.364, 3.748, 6.605], [8.67, 5.197, 10.374], [7.184, 3.554, 16.491], [2.082, 4.79, 7.256], [4.171, 7.804, 8.214], [0.012, 1.104, 6.927], [10.359, 9.891, 11.608], [4.382, 6.175, 7.933], [0.307, 8.926, 5.936], [2.952, 1.602, 7.41], [5.444, 2.006, 13.164], [2.671, 4.855, 15.153], [7.918, 2.896, 13.344], [5.248, 6.851, 12.082], [5.263, 8.869, 7.578], [9.625, 2.672, 10.55], [9.383, 8.874, 16.469], [6.665, 4.502, 8.726], [6.213, 10.064, 11.743], [1.819, 2.916, 9.15], [0.81, 10.486, 6.039], [3.273, 0.882, 16.766], [8.231, 9.89, 6.173], [1.471, 5.628, 12.426], [7.773, 7.878, 10.714], [7.318, 0.692, 12.085], [1.727, 0.884, 16.225], [0.596, 0.721, 8.425], [6.356, 7.524, 13.079], [7.863, 1.563, 17.92], [3.448, 6.298, 5.564], [4.139, 8.991, 5.274], [7.82, 7.515, 12.293], [3.528, 9.712, 10.59], [6.66, 2.778, 10.826], [2.056, 1.378, 8.743], [4.849, 0.045, 11.057], [9.138, 8.172, 9.815], [0.887, 7.131, 12.475], [6.798, 6.836, 9.955], [3.005, 5.612, 11.882], [9.974, 4.183, 10.342], [5.32, 4.558, 13.045], [1.498, 8.148, 5.145], [10.365, 4.466, 8.732], [6.853, 2.245, 12.356], [6.758, 9.815, 5.514], [2.825, 8.132, 7.355], [5.795, 3.509, 9.672], [8.307, 6.558, 8.025], [2.994, 7.885, 5.748], [3.883, 8.362, 9.723], [2.717, 0.35, 9.764], [4.59, 5.361, 11.859], [8.932, 0.849, 6.564], [2.734, 9.376, 11.952], [9.318, 9.075, 5.246], [3.603, 5.219, 6.825], [0.397, 2.699, 6.817], [4.455, 2.186, 7.212], [5.073, 0.924, 6.375], [4.777, 4.5, 10.46], [0.57, 4.748, 11.412], [5.297, 2.321, 8.611], [10.45, 8.149, 7.354], [1.056, 3.74, 7.925], [7.025, 9.305, 10.562], [9.045, 8.014, 8.184], [8.076, 9.159, 7.606], [2.058, 5.704, 23.796], [1.752, 8.709, 16.454], [9.054, 5.704, 23.792], [9.203, 8.653, 18.482], [6.8, 6.865, 17.855], [4.026, 5.795, 19.7], [9.411, 0.694, 15.223], [7.312, 0.713, 19.665], [9.047, 2.895, 23.852], [2.053, 0.454, 23.802], [0.305, 1.746, 23.43], [0.309, 0.492, 21.846], [9.083, 3.115, 18.504], [9.061, 9.583, 22.332], [9.059, 0.456, 23.803], [0.304, 3.219, 22.043], [3.806, 6.994, 23.428], [3.615, 10.303, 18.045], [4.982, 8.311, 16.71], [5.556, 8.144, 23.855], [7.138, 5.672, 19.562], [5.552, 0.454, 23.788], [2.058, 8.815, 18.407], [7.314, 0.487, 21.845], [2.057, 4.332, 22.324], [6.401, 4.672, 15.566], [2.106, 4.875, 19.897], [5.705, 7.046, 20.098], [5.462, 6.362, 16.35], [9.156, 9.827, 20.165], [9.052, 4.33, 22.326], [7.292, 5.74, 21.846], [0.029, 5.87, 19.746], [3.906, 1.009, 19.768], [0.349, 2.173, 18.176], [5.549, 4.334, 22.328], [2.058, 2.896, 23.852], [2.003, 9.918, 20.186], [2.056, 8.146, 23.854], [7.271, 9.524, 18.357], [2.133, 2.054, 19.955], [5.651, 1.835, 19.71], [7.311, 8.465, 22.043], [9.093, 1.871, 20.104], [5.551, 5.702, 23.806], [0.292, 10.062, 18.166], [3.794, 0.485, 21.84], [0.576, 7.534, 18.825], [5.557, 9.576, 22.325], [5.549, 2.894, 23.852], [3.518, 7.674, 19.072], [3.807, 8.461, 22.035], [8.79, 6.98, 19.6], [3.801, 1.745, 23.422], [1.87, 3.478, 18.249], [3.803, 3.208, 22.027], [5.538, 4.535, 20.246], [7.305, 6.994, 23.43], [0.309, 8.465, 22.033], [0.311, 5.742, 21.841], [7.299, 3.214, 22.033], [0.393, 0.838, 19.782], [0.309, 6.998, 23.424], [2.058, 9.582, 22.326], [3.81, 5.738, 21.844], [5.517, 8.435, 18.666], [4.442, 5.391, 17.83], [3.687, 6.118, 15.22], [7.302, 1.748, 23.424], [9.061, 8.144, 23.855], [1.99, 4.434, 16.524], [0.052, 4.631, 18.254], [1.08, 9.689, 14.181], [3.51, 8.61, 14.775], [0.352, 2.663, 13.937], [9.329, 2.397, 14.587], [5.343, 3.349, 14.447], [0.951, 8.967, 12.509], [5.911, 9.146, 13.039], [3.47, 2.219, 17.71], [0.339, 9.944, 15.981], [6.312, 7.174, 14.601], [6.32, 2.327, 15.841], [7.118, 10.461, 16.028], [4.146, 0.48, 15.485], [2.346, 1.465, 13.833], [8.79, 3.4, 16.172], [5.422, 9.863, 20.162], [9.023, 0.553, 10.134], [1.594, 5.082, 13.952], [8.904, 4.516, 20.171], [7.282, 4.17, 18.017]]}, "structure_after_r2SCAN": {"cell_angstrom": [10.5, 10.5, 29.0], "elements": "Si Si O O O Si O Si Si O O Si O O Si O O O O O O Si O O Si Si Si Si O O O Si O O O O Si O Si O O O O O Si O O O Si O O Si O Si O O Si O O O Si O Si O O O O O Si O Si O O O O Hf O Hf O Hf O O Hf O Hf Hf O O Hf O O O Hf O Hf O Hf O O O Hf O Hf O Hf Hf O Hf O O O O O O O O O O O O Hf O O O O Hf Hf O O Hf O O O Hf Hf Hf O Hf O O Hf O O O O Sr O Ti Ti Ti O O Ti O O Sr O Sr O O Sr O O O", "tags": "01101100010001111011011010111101100111011111110010010011101000001100010021211111222212222112121221111122111221211121212122121212122221222111221111111111111111111111", "positions_angstrom": [[5.265, 9.789, 6.2], [7.63, 5.683, 9.205], [3.017, 3.468, 14.567], [4.364, 3.748, 6.605], [8.643, 5.217, 10.365], [6.515, 3.196, 16.598], [2.082, 4.79, 7.256], [4.171, 7.804, 8.214], [0.012, 1.104, 6.927], [10.414, 10.168, 11.352], [4.382, 6.175, 7.933], [0.307, 8.926, 5.936], [2.952, 1.602, 7.41], [5.136, 1.95, 12.979], [2.34, 4.914, 15.079], [7.606, 3.0, 13.299], [5.221, 6.794, 12.054], [5.263, 8.869, 7.578], [9.537, 2.666, 10.482], [8.702, 8.856, 16.302], [6.665, 4.502, 8.726], [6.143, 10.014, 11.821], [1.823, 2.917, 9.145], [0.81, 10.486, 6.039], [2.627, 0.862, 16.581], [8.231, 9.89, 6.173], [1.312, 5.716, 12.309], [7.726, 7.878, 10.698], [7.179, 0.704, 12.151], [1.068, 0.828, 16.097], [0.596, 0.721, 8.425], [6.345, 7.41, 13.065], [6.864, 1.978, 17.778], [3.448, 6.298, 5.564], [4.139, 8.991, 5.274], [7.797, 7.456, 12.254], [3.438, 9.658, 10.616], [6.578, 2.754, 10.791], [2.056, 1.378, 8.743], [4.765, -0.082, 11.138], [9.094, 8.196, 9.812], [0.658, 7.166, 12.049], [6.754, 6.861, 9.903], [2.878, 5.687, 11.84], [9.917, 4.17, 10.316], [5.048, 4.486, 13.029], [1.498, 8.148, 5.145], [10.365, 4.466, 8.732], [6.596, 2.243, 12.342], [6.758, 9.815, 5.514], [2.825, 8.132, 7.355], [5.745, 3.537, 9.661], [8.307, 6.558, 8.025], [2.994, 7.885, 5.748], [3.839, 8.337, 9.716], [2.733, 0.343, 9.749], [4.45, 5.354, 11.835], [8.932, 0.849, 6.564], [2.564, 9.299, 11.922], [9.318, 9.075, 5.246], [3.603, 5.219, 6.825], [0.397, 2.699, 6.817], [4.455, 2.186, 7.212], [5.073, 0.924, 6.375], [4.695, 4.521, 10.413], [0.53, 4.64, 11.394], [5.297, 2.321, 8.611], [10.45, 8.149, 7.354], [1.056, 3.74, 7.925], [6.98, 9.308, 10.618], [9.045, 8.014, 8.184], [8.076, 9.159, 7.606], [1.394, 5.768, 23.631], [1.098, 8.666, 16.297], [8.389, 5.768, 23.627], [8.396, 8.618, 18.344], [6.513, 7.195, 17.767], [3.419, 5.913, 19.559], [8.919, 0.692, 15.052], [6.541, 0.852, 19.53], [8.382, 2.959, 23.687], [1.388, 0.518, 23.637], [-0.36, 1.81, 23.265], [-0.356, 0.556, 21.681], [8.477, 3.29, 18.392], [8.396, 9.647, 22.167], [8.394, 0.52, 23.639], [-0.36, 3.283, 21.879], [3.141, 7.058, 23.263], [3.0, 10.271, 17.834], [4.64, 8.344, 16.403], [4.891, 8.208, 23.69], [6.497, 5.789, 19.422], [4.887, 0.518, 23.623], [1.348, 8.84, 18.243], [6.649, 0.551, 21.681], [1.392, 4.396, 22.16], [5.663, 4.362, 15.664], [1.508, 4.932, 19.704], [5.077, 7.195, 19.923], [5.275, 6.362, 16.219], [8.478, 9.847, 19.991], [8.387, 4.394, 22.161], [6.627, 5.804, 21.681], [-0.576, 5.936, 19.607], [3.183, 1.017, 19.598], [-0.333, 2.216, 18.004], [4.884, 4.398, 22.164], [1.394, 2.96, 23.688], [1.342, 9.981, 19.993], [1.391, 8.21, 23.689], [6.591, 9.781, 18.146], [1.441, 2.099, 19.771], [4.883, 1.93, 19.652], [6.646, 8.529, 21.878], [8.376, 1.88, 19.848], [4.887, 5.766, 23.642], [-0.435, 10.075, 17.961], [3.129, 0.549, 21.676], [-0.123, 7.582, 18.65], [4.892, 9.64, 22.16], [4.884, 2.958, 23.688], [2.872, 7.744, 18.827], [3.142, 8.525, 21.87], [8.194, 7.035, 19.627], [3.136, 1.809, 23.257], [1.219, 3.494, 18.107], [3.138, 3.272, 21.862], [4.898, 4.64, 20.116], [6.641, 7.058, 23.265], [-0.356, 8.529, 21.868], [-0.354, 5.806, 21.676], [6.634, 3.278, 21.868], [-0.326, 0.844, 19.582], [-0.356, 7.062, 23.259], [1.393, 9.646, 22.162], [3.146, 5.802, 21.679], [4.873, 8.533, 18.445], [4.276, 5.69, 17.808], [3.467, 6.09, 15.159], [6.637, 1.812, 23.259], [8.396, 8.208, 23.691], [1.661, 4.586, 16.489], [-0.535, 4.706, 18.082], [0.56, 9.594, 13.977], [2.914, 8.531, 14.724], [-0.117, 2.926, 14.175], [8.838, 2.484, 14.65], [4.826, 3.2, 14.362], [0.708, 9.006, 12.294], [5.937, 9.052, 13.114], [2.812, 2.197, 17.532], [-0.325, 9.893, 15.839], [6.361, 6.932, 14.548], [5.832, 2.059, 15.554], [6.534, 10.198, 15.656], [3.458, 0.503, 15.259], [1.601, 1.494, 13.693], [8.15, 3.361, 16.174], [4.765, 9.936, 19.972], [8.789, 0.623, 10.051], [1.305, 5.395, 13.901], [8.312, 4.582, 20.032], [6.724, 4.384, 17.892]]}, "run_times": ["melt and quench of 2 cells with the learned potential PET-MAD, 64 runs (164 atoms): 2,207 to 5,026 s each on 4 vCPUs (AMD EPYC, Intel Xeon).", "r²SCAN relaxation, 128 runs (164 atoms): 118 to 1,129 s each on 16 vCPUs (AMD EPYC, Intel Xeon).", "HSE06 single point, 4 runs (164 atoms): 443 to 894 s each on 16 vCPUs (AMD EPYC, Intel Xeon)."]}